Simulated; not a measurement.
{"formula": "MgNi2TeO6", "space_group": "P2_1/c", "property": "magnetic ground state among collinear orders", "method": {"name": "r²SCAN+U (U = 2.4 eV on Ni)", "program": "dft", "known_error": "On oxides and halides with a U in our tests, it told rightly whether a magnet has a net moment or is an antiferromagnet in 158 of 184, missed measured ordered moments by 0.3 μB on average, and gave an order to 10 of 11 that really have none. Its competing phases and elements may have used one too. Put on one zero, their energies agreed within 0.13 meV per atom in nine of ten, but about one magnetic run in fifty ended in another state."}, "notes": ["The moments are spins alone, and a site's is that within a sphere whose radius is about 0.4 of its atom's shortest bond.", "The values with spin–orbit coupling rest on a further run, with no atom moved and the spins started along c. All the others leave it out.", "In our tests on oxides of divalent Mn or Ni, the gap in r²SCAN with a U was mostly too narrow, by up to 1.8 eV."], "caution": "Some of these results are doubtful; see the notes after them.", "structure": {"cell": {"a": 5.149, "b": 5.248, "c": 9.221, "beta": 123.11}, "sites": [["Mg", "2a", 0, 0, 0], ["Ni", "4e", 0.2022, 0.0445, 0.7055], ["Te", "2d", 0.5, 0, 0.5], ["O", "4e", 0.1476, 0.1799, 0.4672], ["O", "4e", 0.2185, 0.7115, 0.3947], ["O", "4e", 0.4111, 0.1039, 0.277]], "relaxed_in": "r²SCAN+U (U = 2.4 eV on Ni)", "starting_structure": "a calculated one from the Alexandria database"}, "values": {"magnetic_order": "antiferromagnetic", "kind_of_order_is_decided_in_this_method": true, "net_moment_μB_per_formula_unit": 0.0, "site_moments_μB": {"Ni": [1.69, -1.69]}, "with_spin_orbit": {"sizes_of_spin_moments_μB": {"Ni": 1.68}}, "without_it_on_the_same_k_points": {"sizes_of_spin_moments_μB": {"Ni": 1.69}}, "list_of_orders": [{"order": "the ground state's order (spins opposed in all of the Ni–Ni pairs at 3.21 Å, all at 3.71 Å and all at 3.77 Å)", "energy_meV_per_magnetic_atom": -5.2}, {"order": "spins opposed in none of the Ni–Ni pairs at 3.21 Å, none at 3.71 Å and all at 3.77 Å", "energy_meV_per_magnetic_atom": -4.6}, {"order": "spins opposed in none of the Ni–Ni pairs at 3.21 Å, half at 3.71 Å and half at 3.77 Å", "energy_meV_per_magnetic_atom": -3.4}, {"order": "spins opposed in all of the Ni–Ni pairs at 3.21 Å, half at 3.71 Å and half at 3.77 Å", "energy_meV_per_magnetic_atom": -3.3}, {"order": "parallel spins", "energy_meV_per_magnetic_atom": 0}]}, "ground_state": {"method": "r²SCAN+U", "program": "dft", "energy_above_hull_meV_per_atom": 68}, "notes_on_the_results": {"notes": ["By their coarse meshes of k-points, the list's energies can be several meV off.", "The crystal lies 68 meV per atom above another structure of this formula, one from our own calculations in space group R3.", "Spins are opposed in all of the Ni–Ni pairs at 3.21 Å and in all at 3.71 Å. The spins form alternating (011) layers, 1.8 to 2.6 Å apart.", "This is the lowest state found from 14 collinear starts. The list's distances and energies, per Ni, are from rougher runs with fewer k-points, on the structure relaxed from parallel spins. With the full k-points, and relaxed only where that promised a gain, this state lies 5.2 meV per Ni below parallel spins. Relaxing this order promised next to no gain, so its structure is the one to which the parallel start relaxed. The list leaves out further states, from −2.3 up."]}}